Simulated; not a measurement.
{"property": "XPS core-level shifts at a defect", "host": "Hf₀.₅Zr₀.₅O₂ in hafnia's polar orthorhombic form, with Hf and Zr in alternate (001) planes", "formula": "HfZrO4", "space_group": "Pc", "defect": "Si on a site of Hf next to W on a site of Hf", "symbol": "Si_Hf–W_Hf(+2)", "charge": 2, "series": ["Core-level shifts of Si in Hf₀.₅Zr₀.₅O₂ in hafnia's polar orthorhombic form, with Hf and Zr in alternate (001) planes", "Core-level shifts of W in Hf₀.₅Zr₀.₅O₂ in hafnia's polar orthorhombic form, with Hf and Zr in alternate (001) planes", "Core-level shifts of the host's atoms around a guest on a site of Hf next to W on a site of Hf in Hf₀.₅Zr₀.₅O₂ in hafnia's polar orthorhombic form, with Hf and Zr in alternate (001) planes"], "method": "Every value is calculated by DFT, and not measured, in the plane-wave PAW program VASP 6.6.1. The cell has 144 sites, on a lattice from r²SCAN in our DFT code, with one mean-value k-point, a cutoff of 410 eV and the PAW files Hf_sv_GW, O, Si_GW, W_sv and Zr_sv. The start is the lowest state of this charge in an earlier search of many sites, shapes and spins, in r²SCAN and HSE06. Its relaxation is in the meta-GGA r²SCAN, as a closed shell. That state's bonds, charges and core levels are used to choose at most three atoms, within 5.5 Å of the defect. On that structure, r²SCAN, the screened hybrid HSE06 and the GGA PBEsol give each one's binding energy as the difference of two total energies (ΔSCF), without and with a whole core hole. Its electron leaves the cell, the valence electrons relax, and the atoms and the other core electrons are held. The hole has no spin, and there is no spin–orbit coupling. Such an energy holds a constant of the PAW file, so only its shift is given, from a reference in the same supercell. Our own code aligns each cell with the perfect one by its far atoms' core levels, and takes out the potential of a charged defect's images, as Kumagai and Oba's point charges (Phys. Rev. B 89, 195205) in the crystal's calculated static permittivity. Bader charges are from critic2, with the smooth valence density summed in the whole density's basins, so they can differ from all-electron ones. The warm-ups start from neutral atoms' density, which in a charged cell draws a harmless warning from VASP's mixer (BRMIX).", "definitions": "A positive shift is to a higher binding energy. It's that between two peaks of one sample, with one Fermi level, in the limit of few defects. A defect that moves the Fermi level also moves all the peaks together, which isn't counted. A charged defect's own potential is counted, with no screening by free carriers or by a nearby defect of the other sign. The initial-state part is from the Kohn–Sham core level in the ground state, and the screening part is the rest, which is negative where the electrons screen the hole better than at the reference. The final state is the one that an SCF with a closed shell reached, and there are no satellites, widths or intensities. Few atoms lie beside a dilute defect, so a shift doesn't show that its peak could be seen. A small v is a vacancy.", "lab_check": "This method missed its lab check, whose mark was a mean miss of 25%. On 36 shifts of a host's atom with one or two known bonds changed, r²SCAN's mean miss was 0.63 eV, or 56% of the measured shifts' mean size (59% in HSE06 and 52% in PBEsol). Of the 34 that were measured at 0.3 eV or more, it gave 33 the right sign and 1 almost no shift, but it gave the smaller shift of Si–H in silicon the wrong sign. All are lines of O, C, Si, Ge or As, so no metal's line was checked, and none was measured at a lone defect in a bulk crystal. They are of the same bond at a surface, at an interface or in a film, where its strain, screening and charge differ. Our shift was too large in 13 of the 14 where our defect was charged (mostly O–H), and too small in 15 of the 22 where it was neutral. On 6 shifts between two forms of a guest, mostly in heavily doped or implanted samples, r²SCAN's mean miss was 2.55 eV (89%), with every sign right. Most of that miss is from two shifts in SiO₂ between forms of opposite charge, which it made about 2.5 times too large.", "known_error": "In our tests in r²SCAN, a cell about twice as large moved 35 shifts at 16 charged defects by a mean 0.02 eV (1.5% of their mean size) and at most 0.08, and 12 shifts at 6 neutral ones by a mean 0.04 eV (6%) and at most 0.15, at a deep defect in silicon. A cutoff of 600 eV with harder PAW files for the light elements moved 20 shifts by a mean 0.01 eV (0.7%). Like atoms' core levels in the perfect cells differ by up to 0.04 eV, and mostly by under 0.01, so a shift of under 0.1 eV means little. Searching 61 defects again, with three times the random moves, found a lower state at 7 of their 183 stable charges (4%).", "notes": ["In our tests on a few gas molecules, the frozen core of this PAW file for Si made Si 2p shifts about 10% larger than all-electron ΔSCF's in PySCF with bonds to F or Cl, and about 20% with bonds to O."], "lines": [{"line": "Si 2p", "atom": "Si1", "which": "the defect's own Si", "neighbours_in_r²SCAN": "4 O at 1.65 to 1.69 Å", "Bader_charge_in_r²SCAN_e": 3.16, "against": "the line of Si_Hf(0) in the same crystal", "shift_eV": {"r²SCAN": 0.03, "HSE06": 0.03, "PBEsol": 0.03}, "agreement_between_methods": "The three methods agree that it's within 0.1 eV of zero. They span 0.00 eV.", "parts_in_r²SCAN_eV": {"initial_state": 0.12, "screening": -0.09}, "alignment_and_images_included_in_r²SCAN_eV": 0.22, "reference_sites_in_r²SCAN": [{"neighbours": "4 O at 1.62 to 1.71 Å and 1 Zr at 2.93 Å", "Bader_charge_e": 3.17}]}, {"line": "W 4f", "atom": "W2", "which": "the defect's own W", "neighbours_in_r²SCAN": "7 O at 1.85 to 2.25 Å", "Bader_charge_in_r²SCAN_e": 3.07, "against": "the line of W_Hf(+2) in the same crystal", "shift_eV": {"r²SCAN": -0.25, "HSE06": -0.28, "PBEsol": -0.23}, "agreement_between_methods": "The three methods agree on the sign. They span 0.05 eV, or 20% of their mean size.", "parts_in_r²SCAN_eV": {"initial_state": -0.29, "screening": 0.04}, "alignment_and_images_included_in_r²SCAN_eV": -0.1, "reference_sites_in_r²SCAN": [{"neighbours": "7 O at 1.84 to 2.19 Å", "Bader_charge_e": 3.06}]}, {"line": "O 1s", "atom": "O7", "which": "the O whose bonds the defect changes most, or one of several such, which is on or near a site of its own, 1.9 Å from the nearest part of the defect", "neighbours_in_r²SCAN": "1 W at 1.85 Å, 2 Zr at 2.10 to 2.20 Å and 1 O at 2.39 Å", "Bader_charge_in_r²SCAN_e": -1.13, "against": "the line of O on the same kind of site in the perfect crystal", "shift_eV": {"r²SCAN": 0.57, "HSE06": 0.6, "PBEsol": 0.55}, "shift_from_the_mean_line_of_all_its_sites_eV": {"r²SCAN": 0.8, "HSE06": 0.85, "PBEsol": 0.78}, "agreement_between_methods": "The three methods agree on the sign. They span 0.05 eV, or 9% of their mean size.", "parts_in_r²SCAN_eV": {"initial_state": 0.82, "screening": -0.25}, "alignment_and_images_included_in_r²SCAN_eV": 0.17, "reference_sites_in_r²SCAN": [{"share": 0.25, "neighbours": "2 Hf at 2.12 to 2.24 Å and 2 Zr at 2.15 to 2.26 Å", "Bader_charge_e": -1.34, "shift_from_the_mean_eV": 0.21}, {"is_this_atom's": true, "share": 0.25, "neighbours": "2 Hf at 2.13 to 2.25 Å and 2 Zr at 2.13 to 2.26 Å", "Bader_charge_e": -1.34, "shift_from_the_mean_eV": 0.23}, {"share": 0.25, "neighbours": "2 Hf at 2.04 to 2.13 Å and 1 Zr at 2.17 Å", "Bader_charge_e": -1.32, "shift_from_the_mean_eV": -0.22}, {"share": 0.25, "neighbours": "2 Zr at 2.04 to 2.16 Å and 1 Hf at 2.13 Å", "Bader_charge_e": -1.32, "shift_from_the_mean_eV": -0.22}]}], "structure_in_r²SCAN": {"shape": "One Si lies 0.64 Å from a 7-fold site of Hf, with 4 O at 1.65 to 1.69 Å. One W lies on a 7-fold site of Hf, with 7 O at 1.85 to 2.25 Å. Those two atoms are 4.12 Å apart.", "largest_force_eV_per_Å": 0.03, "triplet_above_the_closed_shell_at_this_structure_and_k_point_eV": 3.34, "nearest_and_most_shifted_atoms": {"columns": "atom, x, y and z (Å from the defect's middle), Bader charge (e), and initial-state shift (eV; O 1s, Si 2p, W 4f and Zr 3d) from its own site in the perfect crystal, or for one of the defect's own atoms from its reference", "rows": ["Si1 1.509 1.401 -0.099 +3.16 +0.12", "W2 -1.508 -1.401 0.100 +3.07 -0.29", "O3 0.319 2.371 -0.696 -1.51 +0.76", "O4 2.915 2.071 -0.701 -1.47 +0.70", "O5 1.665 1.822 1.519 -1.50 +0.74", "O6 1.786 0.018 -1.036 -1.48 +0.40", "O7 -0.776 -0.400 -1.277 -1.13 +0.82", "O8 -2.340 -2.944 -0.546 -1.18 +1.36", "O9 -2.822 -0.560 1.283 -1.25 +0.97", "O10 -0.998 -2.440 1.766 -1.25 +0.65", "O11 -0.324 -0.165 1.215 -1.23 +0.22", "O12 0.195 -2.412 -0.513 -1.25 +0.63", "O13 -3.164 -0.472 -1.114 -1.28 +0.28", "O14 2.516 -0.572 1.418 -1.29 -0.15", "Zr15 3.471 0.939 -2.481 +2.67 +0.22", "O16 1.732 1.949 -3.264 -1.30 +0.16"]}, "references": {"Si_Hf(0)": "One Si lies between the sites, with 4 O at 1.62 to 1.71 Å and 1 Zr at 2.93 Å. A 7-fold site of Hf is empty, 1.30 Å from the Si.", "W_Hf(+2)": "One W lies on a 7-fold site of Hf, with 7 O at 1.84 to 2.19 Å."}, "primitive_cell_Å": ["0.0000 5.0511 0.0000", "-0.0077 0.0000 5.0781", "5.2654 0.0000 -0.0080"], "supercell_matrix": [[-2, 1, -1], [1, -2, -1], [-1, -2, 1]], "nearest_image_Å": 12.5}, "run_times": ["r²SCAN relaxation in VASP, with core levels and a triplet's single point, 3 runs (144 atoms): 950 to 1,783 s each on 16 vCPUs (AMD EPYC, Intel Xeon).", "r²SCAN relaxation of the perfect cell in VASP, with core levels (144 atoms): 748 s on 16 vCPUs (AMD EPYC).", "r²SCAN single point in VASP, and its Bader charges in critic2, 4 runs (144 atoms): 155 to 316 s each on 16 vCPUs (AMD EPYC, Intel Xeon).", "r²SCAN single points without a core hole and with each, in VASP, from a semilocal warm-up, 4 runs (144 atoms): 381 to 1,071 s each on 16 vCPUs (AMD EPYC).", "HSE06 single point without a core hole, in VASP, from a semilocal warm-up, 4 runs (144 atoms): 1,015 to 1,476 s each on 16 vCPUs (AMD EPYC, Intel Xeon).", "HSE06 single point with a core hole, in VASP, from a semilocal warm-up, 9 runs (144 atoms): 953 to 1,686 s each on 16 vCPUs (AMD EPYC, Intel Xeon).", "PBEsol single points without a core hole and with each, in VASP, from a semilocal warm-up, 4 runs (144 atoms): 263 to 513 s each on 16 vCPUs (AMD EPYC, Intel Xeon).", "PBEsol single point without a core hole, in VASP, from a semilocal warm-up (144 atoms): 122 s on 16 vCPUs (AMD EPYC)."]}